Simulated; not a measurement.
{"material": "amorphous Ti₀.₉Ta₀.₁O₁.₇₆N₀.₂ on GaN", "family": "amorphous insulators on GaN and silicon carbide", "design": {"channel": "GaN", "host": "Ti", "guest": "Ta", "share": 0.1, "nitrogen": 0.1}, "what": "one periodic stack of amorphous Ti₀.₉Ta₀.₁O₁.₇₆N₀.₂ and GaN(0001), with two interfaces", "formula": "Ga120Ta4Ti33H18N128O73", "method": "Quenched from the melt with the learned potential PET-MAD, and partly relaxed in r²SCAN with the channel's inner planes held. The barriers use this stack's line-up, HSE06 edges for the channel, and dielectric-dependent PBE0 edges for the vibrating glass. The channel is two mirrored halves, whose backs are capped with hydrogen and face each other across a gap.", "check_against_measurements": {"summary": "Barriers for holes were compared with 18 photoemission values from three groups, mostly of simple oxides on GaN. A change of insulator within one group's values was 0.63 eV off, against 1.03 eV for predicting no change, but among the metal oxides alone it was hardly better than predicting no change. Barriers for electrons failed the same check (1.6 eV off, no better than no change), and oxynitrides, the interface's own dipole and the other properties are unchecked.", "properties": {"barrier for holes": {"bar": "missed, with an error in a change of 0.63 eV, where 0.5 was allowed and predicting no change gives 1.03", "least_change_taken_as_resolved": "0.65 eV"}}, "failed": {"barrier for electrons": "an error in a change of 1.63 eV, against a bar of 0.50 and 1.60 for predicting no change"}}, "known_limit": "Against 12 measured cases on GaN and SiC, ten of this method's conduction edges were within about 0.8 eV, as often high as low. MgO's was about 3 eV too low, and that of an oxide of Al and Ti 1.5 eV too high. So a change in the barrier for electrons between insulators was no better than predicting none.", "caveats": ["By our own rule, a cell is partly crystallised if its cations' strongest Bragg peak is over half a perfect crystal's. Glassy ones have 0.15 to 0.4 of it, and some lie between.", "The hybrid's gaps of these glasses can miss those of real films by about 2 eV either way. Silica's is 9.9 eV against a measured 8.9 (Afanas'ev and Stesmans, 2000), and MgO's barriers on GaN are 2.3 eV for holes and 0.1 for electrons, against a measured 1.2 and 2.8 (Supardan and colleagues, 2019)."], "against_photoemission": "This very pair wasn't compared. In the check's TiO₂ on GaN, the insulator's conduction edge over the channel's valence edge is 0.53 eV above one group's measured value, and the barrier for holes is 0.34 eV above one group's measured value. Nitrogen moves the valence edge, and this design may miss by another amount.", "quench_ps": 13.8, "partly_crystallised": false, "strongest_bragg_peak_of_the_cations": 0.277, "barriers_ev": {"electrons": 0.352, "holes": 0.512}, "r2scan_gap_at_one_k_point_ev": 2.264, "largest_force_left_ev_angstrom": 0.219, "structure_from_learned_potential": {"lattice_angstrom": [[9.567, 5.524, 0.0], [-9.567, 5.524, 0.0], [0.0, 0.0, 46.392]], "sites_fractional": [["Ga", 0.0004, 0.4996, 0.6064], ["Ga", 0.1648, 0.8294, 0.6037], ["Ga", 0.0019, 0.0025, 0.6022], ["Ga", 0.1658, 0.3335, 0.6015], ["Ga", 0.3352, 0.6648, 0.6063], ["Ga", 0.3347, 0.1637, 0.6059], ["Ga", 0.5002, 0.498, 0.6051], ["Ga", 0.6704, 0.8351, 0.605], ["Ga", 0.5019, 0.997, 0.6033], ["Ga", 0.67, 0.3349, 0.605], ["Ga", 0.8382, 0.6756, 0.6078], ["Ga", 0.8346, 0.1667, 0.6039], ["N", 0.1681, 0.6621, 0.5915], ["N", 0.3336, 0.9968, 0.5911], ["N", 0.1723, 0.168, 0.5907], ["N", 0.3362, 0.5011, 0.5901], ["N", 0.5011, 0.8303, 0.5914], ["N", 0.5014, 0.3316, 0.5917], ["N", 0.6676, 0.6664, 0.5923], ["N", 0.8335, 0.0014, 0.5897], ["N", 0.6673, 0.1673, 0.5904], ["N", 0.8348, 0.506, 0.5929], ["N", 0.0008, 0.8345, 0.5901], ["N", 0.9976, 0.3335, 0.5903], ["Ga", 0.167, 0.6653, 0.5493], ["Ga", 0.3331, 0.9996, 0.5489], ["Ga", 0.168, 0.1668, 0.5485], ["Ga", 0.3346, 0.5012, 0.5487], ["Ga", 0.4999, 0.8322, 0.5491], ["Ga", 0.5001, 0.333, 0.5493], ["Ga", 0.6673, 0.6666, 0.5496], ["Ga", 0.8328, 0.0002, 0.5483], ["Ga", 0.6669, 0.167, 0.5486], ["Ga", 0.8338, 0.5016, 0.5499], ["Ga", 0.9994, 0.8326, 0.5486], ["Ga", 0.9991, 0.3336, 0.5485], ["N", 0.0, 0.5, 0.535], ["N", 0.1667, 0.8333, 0.535], ["N", 0.0, 0.0, 0.535], ["N", 0.1667, 0.3333, 0.535], ["N", 0.3333, 0.6667, 0.535], ["N", 0.3333, 0.1667, 0.535], ["N", 0.5, 0.5, 0.535], ["N", 0.6667, 0.8333, 0.535], ["N", 0.5, 0.0, 0.535], ["N", 0.6667, 0.3333, 0.535], ["N", 0.8333, 0.6667, 0.535], ["N", 0.8333, 0.1667, 0.535], ["Ga", 0.0, 0.5, 0.4928], ["Ga", 0.1667, 0.8333, 0.4928], ["Ga", 0.0, 0.0, 0.4928], ["Ga", 0.1667, 0.3333, 0.4928], ["Ga", 0.3333, 0.6667, 0.4928], ["Ga", 0.3333, 0.1667, 0.4928], ["Ga", 0.5, 0.5, 0.4928], ["Ga", 0.6667, 0.8333, 0.4928], ["Ga", 0.5, 0.0, 0.4928], ["Ga", 0.6667, 0.3333, 0.4928], ["Ga", 0.8333, 0.6667, 0.4928], ["Ga", 0.8333, 0.1667, 0.4928], ["N", 0.1667, 0.6667, 0.479], ["N", 0.3333, 1.0, 0.479], ["N", 0.1667, 0.1667, 0.479], ["N", 0.3333, 0.5, 0.479], ["N", 0.5, 0.8333, 0.479], ["N", 0.5, 0.3333, 0.479], ["N", 0.6667, 0.6667, 0.479], ["N", 0.8333, 1.0, 0.479], ["N", 0.6667, 0.1667, 0.479], ["N", 0.8333, 0.5, 0.479], ["N", 0.0, 0.8333, 0.479], ["N", 1.0, 0.3333, 0.479], ["Ga", 0.1667, 0.6667, 0.4368], ["Ga", 0.3333, 1.0, 0.4368], ["Ga", 0.1667, 0.1667, 0.4368], ["Ga", 0.3333, 0.5, 0.4368], ["Ga", 0.5, 0.8333, 0.4368], ["Ga", 0.5, 0.3333, 0.4368], ["Ga", 0.6667, 0.6667, 0.4368], ["Ga", 0.8333, 1.0, 0.4368], ["Ga", 0.6667, 0.1667, 0.4368], ["Ga", 0.8333, 0.5, 0.4368], ["Ga", 0.0, 0.8333, 0.4368], ["Ga", 1.0, 0.3333, 0.4368], ["N", 0.0, 0.5, 0.423], ["N", 0.1667, 0.8333, 0.423], ["N", 0.0, 0.0, 0.423], ["N", 0.1667, 0.3333, 0.423], ["N", 0.3333, 0.6667, 0.423], ["N", 0.3333, 0.1667, 0.423], ["N", 0.5, 0.5, 0.423], ["N", 0.6667, 0.8333, 0.423], ["N", 0.5, 0.0, 0.423], ["N", 0.6667, 0.3333, 0.423], ["N", 0.8333, 0.6667, 0.423], ["N", 0.8333, 0.1667, 0.423], ["Ga", 0.0, 0.5, 0.3809], ["Ga", 0.1667, 0.8333, 0.3809], ["Ga", 0.0, 0.0, 0.3809], ["Ga", 0.1667, 0.3333, 0.3809], ["Ga", 0.3333, 0.6667, 0.3809], ["Ga", 0.3333, 0.1667, 0.3809], ["Ga", 0.5, 0.5, 0.3809], ["Ga", 0.6667, 0.8333, 0.3809], ["Ga", 0.5, 0.0, 0.3809], ["Ga", 0.6667, 0.3333, 0.3809], ["Ga", 0.8333, 0.6667, 0.3809], ["Ga", 0.8333, 0.1667, 0.3809], ["N", 0.1667, 0.6667, 0.3671], ["N", 0.3333, 1.0, 0.3671], ["N", 0.1667, 0.1667, 0.3671], ["N", 0.3333, 0.5, 0.3671], ["N", 0.5, 0.8333, 0.3671], ["N", 0.5, 0.3333, 0.3671], ["N", 0.6667, 0.6667, 0.3671], ["N", 0.8333, 1.0, 0.3671], ["N", 0.6667, 0.1667, 0.3671], ["N", 0.8333, 0.5, 0.3671], ["N", 0.0, 0.8333, 0.3671], ["N", 1.0, 0.3333, 0.3671], ["H", 0.3333, 1.0, 0.3451], ["H", 0.1667, 0.1667, 0.3451], ["H", 0.3333, 0.5, 0.3451], ["H", 0.5, 0.8333, 0.3451], ["H", 0.6667, 0.6667, 0.3451], ["H", 0.6667, 0.1667, 0.3451], ["H", 0.8333, 0.5, 0.3451], ["H", 0.0, 0.8333, 0.3451], ["H", 1.0, 0.3333, 0.3451], ["Ga", 0.9981, 0.504, 0.999], ["Ga", 0.1638, 0.8369, 0.9997], ["Ga", 0.9986, 0.0005, 0.9988], ["Ga", 0.1682, 0.3432, 0.0005], ["Ga", 0.3363, 0.674, 0.0023], ["Ga", 0.3343, 0.1714, 0.0015], ["Ga", 0.5005, 0.5062, 0.0009], ["Ga", 0.6704, 0.8403, 0.0001], ["Ga", 0.4998, 0.0029, 0.0002], ["Ga", 0.669, 0.3391, 0.9996], ["Ga", 0.8293, 0.6665, 0.002], ["Ga", 0.84, 0.1729, 0.9983], ["N", 0.1656, 0.6707, 0.0132], ["N", 0.3329, 0.0019, 0.0139], ["N", 0.1655, 0.1714, 0.0123], ["N", 0.3338, 0.5051, 0.0153], ["N", 0.5036, 0.8408, 0.0146], ["N", 0.5026, 0.3396, 0.014], ["N", 0.6654, 0.6726, 0.0144], ["N", 0.8373, 0.007, 0.0138], ["N", 0.6699, 0.1701, 0.0122], ["N", 0.8324, 0.501, 0.0149], ["N", 0.9968, 0.835, 0.0142], ["N", 0.0005, 0.3386, 0.014], ["Ga", 0.1658, 0.6668, 0.0556], ["Ga", 0.3333, 0.9996, 0.056], ["Ga", 0.1658, 0.1671, 0.0554], ["Ga", 0.3333, 0.5003, 0.0566], ["Ga", 0.5011, 0.8346, 0.0563], ["Ga", 0.5011, 0.3346, 0.056], ["Ga", 0.6664, 0.6676, 0.0562], ["Ga", 0.8342, 0.0013, 0.0556], ["Ga", 0.6679, 0.1673, 0.0552], ["Ga", 0.8334, 0.4996, 0.0563], ["Ga", 0.9997, 0.8338, 0.056], ["Ga", 0.9997, 0.3338, 0.0557], ["N", 0.0, 0.5, 0.0698], ["N", 0.1667, 0.8333, 0.0698], ["N", 0.0, 0.0, 0.0698], ["N", 0.1667, 0.3333, 0.0698], ["N", 0.3333, 0.6667, 0.0698], ["N", 0.3333, 0.1667, 0.0698], ["N", 0.5, 0.5, 0.0698], ["N", 0.6667, 0.8333, 0.0698], ["N", 0.5, 0.0, 0.0698], ["N", 0.6667, 0.3333, 0.0698], ["N", 0.8333, 0.6667, 0.0698], ["N", 0.8333, 0.1667, 0.0698], ["Ga", 0.0, 0.5, 0.112], ["Ga", 0.1667, 0.8333, 0.112], ["Ga", 0.0, 0.0, 0.112], ["Ga", 0.1667, 0.3333, 0.112], ["Ga", 0.3333, 0.6667, 0.112], ["Ga", 0.3333, 0.1667, 0.112], ["Ga", 0.5, 0.5, 0.112], ["Ga", 0.6667, 0.8333, 0.112], ["Ga", 0.5, 0.0, 0.112], ["Ga", 0.6667, 0.3333, 0.112], ["Ga", 0.8333, 0.6667, 0.112], ["Ga", 0.8333, 0.1667, 0.112], ["N", 0.1667, 0.6667, 0.1258], ["N", 0.3333, 1.0, 0.1258], ["N", 0.1667, 0.1667, 0.1258], ["N", 0.3333, 0.5, 0.1258], ["N", 0.5, 0.8333, 0.1258], ["N", 0.5, 0.3333, 0.1258], ["N", 0.6667, 0.6667, 0.1258], ["N", 0.8333, 1.0, 0.1258], ["N", 0.6667, 0.1667, 0.1258], ["N", 0.8333, 0.5, 0.1258], ["N", 0.0, 0.8333, 0.1258], ["N", 1.0, 0.3333, 0.1258], ["Ga", 0.1667, 0.6667, 0.1679], ["Ga", 0.3333, 1.0, 0.1679], ["Ga", 0.1667, 0.1667, 0.1679], ["Ga", 0.3333, 0.5, 0.1679], ["Ga", 0.5, 0.8333, 0.1679], ["Ga", 0.5, 0.3333, 0.1679], ["Ga", 0.6667, 0.6667, 0.1679], ["Ga", 0.8333, 1.0, 0.1679], ["Ga", 0.6667, 0.1667, 0.1679], ["Ga", 0.8333, 0.5, 0.1679], ["Ga", 0.0, 0.8333, 0.1679], ["Ga", 1.0, 0.3333, 0.1679], ["N", 0.0, 0.5, 0.1817], ["N", 0.1667, 0.8333, 0.1817], ["N", 0.0, 0.0, 0.1817], ["N", 0.1667, 0.3333, 0.1817], ["N", 0.3333, 0.6667, 0.1817], ["N", 0.3333, 0.1667, 0.1817], ["N", 0.5, 0.5, 0.1817], ["N", 0.6667, 0.8333, 0.1817], ["N", 0.5, 0.0, 0.1817], ["N", 0.6667, 0.3333, 0.1817], ["N", 0.8333, 0.6667, 0.1817], ["N", 0.8333, 0.1667, 0.1817], ["Ga", 0.0, 0.5, 0.2239], ["Ga", 0.1667, 0.8333, 0.2239], ["Ga", 0.0, 0.0, 0.2239], ["Ga", 0.1667, 0.3333, 0.2239], ["Ga", 0.3333, 0.6667, 0.2239], ["Ga", 0.3333, 0.1667, 0.2239], ["Ga", 0.5, 0.5, 0.2239], ["Ga", 0.6667, 0.8333, 0.2239], ["Ga", 0.5, 0.0, 0.2239], ["Ga", 0.6667, 0.3333, 0.2239], ["Ga", 0.8333, 0.6667, 0.2239], ["Ga", 0.8333, 0.1667, 0.2239], ["N", 0.1667, 0.6667, 0.2377], ["N", 0.3333, 1.0, 0.2377], ["N", 0.1667, 0.1667, 0.2377], ["N", 0.3333, 0.5, 0.2377], ["N", 0.5, 0.8333, 0.2377], ["N", 0.5, 0.3333, 0.2377], ["N", 0.6667, 0.6667, 0.2377], ["N", 0.8333, 1.0, 0.2377], ["N", 0.6667, 0.1667, 0.2377], ["N", 0.8333, 0.5, 0.2377], ["N", 0.0, 0.8333, 0.2377], ["N", 1.0, 0.3333, 0.2377], ["H", 0.3333, 1.0, 0.2597], ["H", 0.1667, 0.1667, 0.2597], ["H", 0.3333, 0.5, 0.2597], ["H", 0.5, 0.8333, 0.2597], ["H", 0.6667, 0.6667, 0.2597], ["H", 0.6667, 0.1667, 0.2597], ["H", 0.8333, 0.5, 0.2597], ["H", 0.0, 0.8333, 0.2597], ["H", 1.0, 0.3333, 0.2597], ["O", 0.1266, 0.7877, 0.6414], ["Ti", 0.6218, 0.3114, 0.716], ["O", 0.0981, 0.9661, 0.6854], ["O", 0.9894, 0.0156, 0.641], ["O", 0.0481, 0.9262, 0.8555], ["N", 0.3298, 0.0802, 0.8434], ["O", 0.3133, 0.4174, 0.8144], ["Ti", 0.8382, 0.0143, 0.9363], ["O", 0.9774, 0.2949, 0.6962], ["Ti", 0.8755, 0.8859, 0.6644], ["N", 0.2766, 0.5479, 0.7002], ["N", 0.6856, 0.882, 0.9601], ["Ti", 0.4244, 0.5755, 0.8365], ["O", 0.4513, 0.1808, 0.6969], ["N", 0.9663, 0.4853, 0.9589], ["N", 0.8227, 0.4011, 0.7057], ["O", 0.4667, 0.7628, 0.8554], ["Ti", 0.3172, 0.2374, 0.7639], ["O", 0.1639, 0.3559, 0.6405], ["Ti", 0.8817, 0.9053, 0.8676], ["Ti", 0.7114, 0.555, 0.843], ["O", 0.3075, 0.2775, 0.868], ["O", 0.2426, 0.7943, 0.8758], ["Ta", 0.3437, 0.5406, 0.9402], ["O", 0.2689, 0.3716, 0.7529], ["Ti", 0.5153, 0.1767, 0.8299], ["O", 0.3733, 0.4263, 0.9101], ["O", 0.3467, 0.6483, 0.6462], ["O", 0.5216, 0.0009, 0.6439], ["O", 0.6833, 0.0017, 0.9157], ["O", 0.7741, 0.0709, 0.743], ["Ti", 0.177, 0.3339, 0.885], ["O", 0.2919, 0.8488, 0.6904], ["O", 0.1794, 0.4034, 0.9616], ["O", 0.7874, 0.9884, 0.8514], ["O", 0.5075, 0.3175, 0.7491], ["O", 0.6986, 0.251, 0.7495], ["O", 0.0229, 0.3354, 0.8079], ["O", 0.8184, 0.1671, 0.6443], ["O", 0.7951, 0.7764, 0.7106], ["Ti", 0.2087, 0.9456, 0.8701], ["Ti", 0.8079, 0.5998, 0.7167], ["Ti", 0.5454, 0.8818, 0.9389], ["O", 0.8873, 0.1879, 0.9579], ["O", 0.8905, 0.9195, 0.9072], ["O", 0.3557, 0.143, 0.6456], ["Ti", 0.2852, 0.2186, 0.8253], ["O", 0.6916, 0.5196, 0.806], ["Ta", 0.3165, 0.4719, 0.6621], ["O", 0.2631, 0.5182, 0.8612], ["O", 0.834, 0.2717, 0.856], ["O", 0.5342, 0.7136, 0.8091], ["O", 0.4722, 0.4786, 0.6448], ["O", 0.3579, 0.1758, 0.9624], ["Ti", 0.72, 0.8858, 0.7214], ["Ti", 0.782, 0.3811, 0.8756], ["O", 0.0454, 0.2352, 0.911], ["O", 0.6019, 0.3308, 0.8563], ["Ti", 0.8548, 0.3333, 0.6691], ["Ti", 0.4763, 0.3639, 0.8888], ["O", 0.4708, 0.5169, 0.9622], ["Ti", 0.3188, 0.6866, 0.8813], ["O", 0.1761, 0.1656, 0.7931], ["O", 0.5589, 0.036, 0.8434], ["O", 0.1846, 0.9852, 0.9074], ["O", 0.6654, 0.2404, 0.8004], ["O", 0.6637, 0.151, 0.688], ["O", 0.2418, 0.1145, 0.735], ["Ta", 0.8333, 0.5272, 0.9353], ["O", 0.9653, 0.4684, 0.6456], ["Ti", 0.5148, 0.1519, 0.6606], ["O", 0.0646, 0.2163, 0.8544], ["Ti", 0.6431, 0.3761, 0.7785], ["O", 0.4968, 0.0107, 0.9581], ["N", 0.5222, 0.9365, 0.7892], ["O", 0.8444, 0.7282, 0.6466], ["O", 0.771, 0.523, 0.7526], ["N", 0.2442, 0.2956, 0.6919], ["O", 0.364, 0.7693, 0.7396], ["Ti", 0.2568, 0.138, 0.6954], ["O", 0.7018, 0.8727, 0.6445], ["O", 0.8759, 0.3869, 0.91], ["O", 0.3693, 0.7015, 0.9629], ["O", 0.5293, 0.5204, 0.8573], ["O", 0.8266, 0.0072, 0.6897], ["Ti", 0.0472, 0.8825, 0.9331], ["O", 0.2718, 0.5977, 0.786], ["Ti", 0.1756, 0.4104, 0.7853], ["Ti", 0.8719, 0.2812, 0.7287], ["O", 0.791, 0.618, 0.9639], ["O", 0.6384, 0.4715, 0.7017], ["O", 0.4665, 0.2109, 0.9068], ["O", 0.7764, 0.7352, 0.853], ["O", 0.6882, 0.4635, 0.9041], ["Ti", 0.6822, 0.0987, 0.7762], ["O", 0.959, 0.6983, 0.9181], ["O", 0.9785, 0.9809, 0.9587], ["O", 0.8629, 0.5378, 0.8562], ["O", 0.9855, 0.6818, 0.7015], ["N", 0.4427, 0.2644, 0.8019], ["Ti", 0.0056, 0.3704, 0.9355], ["O", 0.655, 0.3251, 0.9586], ["O", 0.6075, 0.7733, 0.7515], ["O", 0.0363, 0.3659, 0.7495], ["O", 0.7809, 0.0755, 0.8048], ["O", 0.4383, 0.7173, 0.9132], ["O", 0.6662, 0.3092, 0.6455], ["Ta", 0.4558, 0.7556, 0.7732], ["Ti", 0.1673, 0.3759, 0.7165], ["Ti", 0.1183, 0.8107, 0.6786], ["O", 0.5675, 0.853, 0.6973], ["Ti", 0.6094, 0.9214, 0.8299], ["O", 0.1397, 0.8553, 0.9612], ["Ti", 0.4934, 0.1757, 0.9436], ["Ti", 0.6902, 0.013, 0.6668], ["O", 0.1796, 0.5011, 0.9116], ["Ti", 0.3706, 0.7489, 0.7013], ["Ti", 0.9142, 0.199, 0.8343]]}, "structure_after_r2scan": {"lattice_angstrom": [[9.567, 5.524, 0.0], [-9.567, 5.524, 0.0], [0.0, 0.0, 46.392]], "sites_fractional": [["Ga", 0.9989, 0.496, 0.6069], ["Ga", 0.1633, 0.8262, 0.604], ["Ga", 0.0019, 0.0028, 0.6009], ["Ga", 0.1649, 0.3316, 0.6016], ["Ga", 0.3336, 0.6626, 0.6057], ["Ga", 0.3339, 0.1611, 0.6076], ["Ga", 0.4985, 0.496, 0.6056], ["Ga", 0.6692, 0.8331, 0.6038], ["Ga", 0.5004, 0.9953, 0.6036], ["Ga", 0.6694, 0.3322, 0.6052], ["Ga", 0.8385, 0.6762, 0.608], ["Ga", 0.8327, 0.1623, 0.6046], ["N", 0.1658, 0.6592, 0.5914], ["N", 0.332, 0.9954, 0.5918], ["N", 0.1744, 0.1679, 0.5907], ["N", 0.3354, 0.499, 0.59], ["N", 0.4994, 0.8289, 0.5911], ["N", 0.5, 0.3288, 0.5925], ["N", 0.6668, 0.6636, 0.5923], ["N", 0.8325, 0.9996, 0.589], ["N", 0.6665, 0.1651, 0.5906], ["N", 0.8343, 0.5048, 0.5934], ["N", 0.0011, 0.8342, 0.5901], ["N", 0.9959, 0.3301, 0.5905], ["Ga", 0.1666, 0.6648, 0.5493], ["Ga", 0.3329, 0.9998, 0.5493], ["Ga", 0.169, 0.1673, 0.5485], ["Ga", 0.3345, 0.5009, 0.5486], ["Ga", 0.4996, 0.8323, 0.5489], ["Ga", 0.4996, 0.3324, 0.5498], ["Ga", 0.667, 0.6659, 0.5496], ["Ga", 0.8326, 0.0004, 0.5479], ["Ga", 0.6669, 0.1667, 0.5488], ["Ga", 0.8338, 0.5015, 0.5501], ["Ga", 0.9995, 0.8324, 0.5486], ["Ga", 0.9987, 0.3331, 0.5488], ["N", 0.0, 0.5, 0.535], ["N", 0.1667, 0.8333, 0.535], ["N", 0.0, 0.0, 0.535], ["N", 0.1667, 0.3333, 0.535], ["N", 0.3333, 0.6667, 0.535], ["N", 0.3333, 0.1667, 0.535], ["N", 0.5, 0.5, 0.535], ["N", 0.6667, 0.8333, 0.535], ["N", 0.5, 0.0, 0.535], ["N", 0.6667, 0.3333, 0.535], ["N", 0.8333, 0.6667, 0.535], ["N", 0.8333, 0.1667, 0.535], ["Ga", 0.0, 0.5, 0.4928], ["Ga", 0.1667, 0.8333, 0.4928], ["Ga", 0.0, 0.0, 0.4928], ["Ga", 0.1667, 0.3333, 0.4928], ["Ga", 0.3333, 0.6667, 0.4928], ["Ga", 0.3333, 0.1667, 0.4928], ["Ga", 0.5, 0.5, 0.4928], ["Ga", 0.6667, 0.8333, 0.4928], ["Ga", 0.5, 0.0, 0.4928], ["Ga", 0.6667, 0.3333, 0.4928], ["Ga", 0.8333, 0.6667, 0.4928], ["Ga", 0.8333, 0.1667, 0.4928], ["N", 0.1667, 0.6667, 0.479], ["N", 0.3333, 1.0, 0.479], ["N", 0.1667, 0.1667, 0.479], ["N", 0.3333, 0.5, 0.479], ["N", 0.5, 0.8333, 0.479], ["N", 0.5, 0.3333, 0.479], ["N", 0.6667, 0.6667, 0.479], ["N", 0.8333, 1.0, 0.479], ["N", 0.6667, 0.1667, 0.479], ["N", 0.8333, 0.5, 0.479], ["N", 0.0, 0.8333, 0.479], ["N", 1.0, 0.3333, 0.479], ["Ga", 0.1667, 0.6667, 0.4368], ["Ga", 0.3333, 1.0, 0.4368], ["Ga", 0.1667, 0.1667, 0.4368], ["Ga", 0.3333, 0.5, 0.4368], ["Ga", 0.5, 0.8333, 0.4368], ["Ga", 0.5, 0.3333, 0.4368], ["Ga", 0.6667, 0.6667, 0.4368], ["Ga", 0.8333, 1.0, 0.4368], ["Ga", 0.6667, 0.1667, 0.4368], ["Ga", 0.8333, 0.5, 0.4368], ["Ga", 0.0, 0.8333, 0.4368], ["Ga", 1.0, 0.3333, 0.4368], ["N", 0.0, 0.5, 0.423], ["N", 0.1667, 0.8333, 0.423], ["N", 0.0, 0.0, 0.423], ["N", 0.1667, 0.3333, 0.423], ["N", 0.3333, 0.6667, 0.423], ["N", 0.3333, 0.1667, 0.423], ["N", 0.5, 0.5, 0.423], ["N", 0.6667, 0.8333, 0.423], ["N", 0.5, 0.0, 0.423], ["N", 0.6667, 0.3333, 0.423], ["N", 0.8333, 0.6667, 0.423], ["N", 0.8333, 0.1667, 0.423], ["Ga", 0.0, 0.5, 0.3809], ["Ga", 0.1667, 0.8333, 0.3809], ["Ga", 0.0, 0.0, 0.3809], ["Ga", 0.1667, 0.3333, 0.3809], ["Ga", 0.3333, 0.6667, 0.3809], ["Ga", 0.3333, 0.1667, 0.3809], ["Ga", 0.5, 0.5, 0.3809], ["Ga", 0.6667, 0.8333, 0.3809], ["Ga", 0.5, 0.0, 0.3809], ["Ga", 0.6667, 0.3333, 0.3809], ["Ga", 0.8333, 0.6667, 0.3809], ["Ga", 0.8333, 0.1667, 0.3809], ["N", 0.1667, 0.6667, 0.3671], ["N", 0.3333, 1.0, 0.3671], ["N", 0.1667, 0.1667, 0.3671], ["N", 0.3333, 0.5, 0.3671], ["N", 0.5, 0.8333, 0.3671], ["N", 0.5, 0.3333, 0.3671], ["N", 0.6667, 0.6667, 0.3671], ["N", 0.8333, 1.0, 0.3671], ["N", 0.6667, 0.1667, 0.3671], ["N", 0.8333, 0.5, 0.3671], ["N", 0.0, 0.8333, 0.3671], ["N", 1.0, 0.3333, 0.3671], ["H", 0.3333, 1.0, 0.3451], ["H", 0.1667, 0.1667, 0.3451], ["H", 0.3333, 0.5, 0.3451], ["H", 0.5, 0.8333, 0.3451], ["H", 0.6667, 0.6667, 0.3451], ["H", 0.6667, 0.1667, 0.3451], ["H", 0.8333, 0.5, 0.3451], ["H", 0.0, 0.8333, 0.3451], ["H", 1.0, 0.3333, 0.3451], ["Ga", 0.9975, 0.5019, 0.9988], ["Ga", 0.1632, 0.8351, 0.9995], ["Ga", 0.9979, 0.9982, 0.9985], ["Ga", 0.1676, 0.3413, 0.0005], ["Ga", 0.3359, 0.6718, 0.0019], ["Ga", 0.3342, 0.1694, 0.0014], ["Ga", 0.4996, 0.5035, 0.0006], ["Ga", 0.6695, 0.8381, 0.9997], ["Ga", 0.4994, 0.0007, 0.0], ["Ga", 0.6684, 0.3371, 0.9996], ["Ga", 0.8289, 0.6644, 0.0014], ["Ga", 0.8393, 0.1707, 0.9983], ["N", 0.1656, 0.669, 0.013], ["N", 0.3326, 1.0, 0.0138], ["N", 0.1652, 0.1694, 0.0121], ["N", 0.3337, 0.5035, 0.0151], ["N", 0.5032, 0.8388, 0.0144], ["N", 0.5021, 0.3375, 0.0139], ["N", 0.665, 0.6703, 0.014], ["N", 0.8367, 0.0048, 0.0136], ["N", 0.6692, 0.1683, 0.0122], ["N", 0.832, 0.4995, 0.0148], ["N", 0.9963, 0.8331, 0.014], ["N", 0.0001, 0.3366, 0.0139], ["Ga", 0.1658, 0.6667, 0.0555], ["Ga", 0.3332, 0.9993, 0.0559], ["Ga", 0.1657, 0.1668, 0.0553], ["Ga", 0.3333, 0.5002, 0.0565], ["Ga", 0.501, 0.8344, 0.0562], ["Ga", 0.501, 0.3344, 0.0559], ["Ga", 0.6664, 0.6674, 0.056], ["Ga", 0.8341, 0.001, 0.0555], ["Ga", 0.6677, 0.167, 0.0552], ["Ga", 0.8333, 0.4996, 0.0562], ["Ga", 0.9994, 0.8335, 0.0558], ["Ga", 0.9996, 0.3337, 0.0557], ["N", 0.0, 0.5, 0.0698], ["N", 0.1667, 0.8333, 0.0698], ["N", 0.0, 0.0, 0.0698], ["N", 0.1667, 0.3333, 0.0698], ["N", 0.3333, 0.6667, 0.0698], ["N", 0.3333, 0.1667, 0.0698], ["N", 0.5, 0.5, 0.0698], ["N", 0.6667, 0.8333, 0.0698], ["N", 0.5, 0.0, 0.0698], ["N", 0.6667, 0.3333, 0.0698], ["N", 0.8333, 0.6667, 0.0698], ["N", 0.8333, 0.1667, 0.0698], ["Ga", 0.0, 0.5, 0.112], ["Ga", 0.1667, 0.8333, 0.112], ["Ga", 0.0, 0.0, 0.112], ["Ga", 0.1667, 0.3333, 0.112], ["Ga", 0.3333, 0.6667, 0.112], ["Ga", 0.3333, 0.1667, 0.112], ["Ga", 0.5, 0.5, 0.112], ["Ga", 0.6667, 0.8333, 0.112], ["Ga", 0.5, 0.0, 0.112], ["Ga", 0.6667, 0.3333, 0.112], ["Ga", 0.8333, 0.6667, 0.112], ["Ga", 0.8333, 0.1667, 0.112], ["N", 0.1667, 0.6667, 0.1258], ["N", 0.3333, 1.0, 0.1258], ["N", 0.1667, 0.1667, 0.1258], ["N", 0.3333, 0.5, 0.1258], ["N", 0.5, 0.8333, 0.1258], ["N", 0.5, 0.3333, 0.1258], ["N", 0.6667, 0.6667, 0.1258], ["N", 0.8333, 1.0, 0.1258], ["N", 0.6667, 0.1667, 0.1258], ["N", 0.8333, 0.5, 0.1258], ["N", 0.0, 0.8333, 0.1258], ["N", 1.0, 0.3333, 0.1258], ["Ga", 0.1667, 0.6667, 0.1679], ["Ga", 0.3333, 1.0, 0.1679], ["Ga", 0.1667, 0.1667, 0.1679], ["Ga", 0.3333, 0.5, 0.1679], ["Ga", 0.5, 0.8333, 0.1679], ["Ga", 0.5, 0.3333, 0.1679], ["Ga", 0.6667, 0.6667, 0.1679], ["Ga", 0.8333, 1.0, 0.1679], ["Ga", 0.6667, 0.1667, 0.1679], ["Ga", 0.8333, 0.5, 0.1679], ["Ga", 0.0, 0.8333, 0.1679], ["Ga", 1.0, 0.3333, 0.1679], ["N", 0.0, 0.5, 0.1817], ["N", 0.1667, 0.8333, 0.1817], ["N", 0.0, 0.0, 0.1817], ["N", 0.1667, 0.3333, 0.1817], ["N", 0.3333, 0.6667, 0.1817], ["N", 0.3333, 0.1667, 0.1817], ["N", 0.5, 0.5, 0.1817], ["N", 0.6667, 0.8333, 0.1817], ["N", 0.5, 0.0, 0.1817], ["N", 0.6667, 0.3333, 0.1817], ["N", 0.8333, 0.6667, 0.1817], ["N", 0.8333, 0.1667, 0.1817], ["Ga", 0.0, 0.5, 0.2239], ["Ga", 0.1667, 0.8333, 0.2239], ["Ga", 0.0, 0.0, 0.2239], ["Ga", 0.1667, 0.3333, 0.2239], ["Ga", 0.3333, 0.6667, 0.2239], ["Ga", 0.3333, 0.1667, 0.2239], ["Ga", 0.5, 0.5, 0.2239], ["Ga", 0.6667, 0.8333, 0.2239], ["Ga", 0.5, 0.0, 0.2239], ["Ga", 0.6667, 0.3333, 0.2239], ["Ga", 0.8333, 0.6667, 0.2239], ["Ga", 0.8333, 0.1667, 0.2239], ["N", 0.1667, 0.6667, 0.2377], ["N", 0.3333, 1.0, 0.2377], ["N", 0.1667, 0.1667, 0.2377], ["N", 0.3333, 0.5, 0.2377], ["N", 0.5, 0.8333, 0.2377], ["N", 0.5, 0.3333, 0.2377], ["N", 0.6667, 0.6667, 0.2377], ["N", 0.8333, 1.0, 0.2377], ["N", 0.6667, 0.1667, 0.2377], ["N", 0.8333, 0.5, 0.2377], ["N", 0.0, 0.8333, 0.2377], ["N", 1.0, 0.3333, 0.2377], ["H", 0.3333, 1.0, 0.2597], ["H", 0.1667, 0.1667, 0.2597], ["H", 0.3333, 0.5, 0.2597], ["H", 0.5, 0.8333, 0.2597], ["H", 0.6667, 0.6667, 0.2597], ["H", 0.6667, 0.1667, 0.2597], ["H", 0.8333, 0.5, 0.2597], ["H", 0.0, 0.8333, 0.2597], ["H", 1.0, 0.3333, 0.2597], ["O", 0.1202, 0.7774, 0.6415], ["Ti", 0.629, 0.3483, 0.7189], ["O", 0.0902, 0.963, 0.6827], ["O", 0.9918, 0.0363, 0.6391], ["O", 0.0303, 0.9007, 0.855], ["N", 0.3156, 0.0524, 0.8441], ["O", 0.2888, 0.3845, 0.8129], ["Ti", 0.8375, 0.0079, 0.9361], ["O", 0.9649, 0.2747, 0.697], ["Ti", 0.8887, 0.9035, 0.6624], ["N", 0.2628, 0.5385, 0.7007], ["N", 0.6829, 0.873, 0.9594], ["Ti", 0.4018, 0.5456, 0.8343], ["O", 0.4685, 0.2106, 0.6974], ["N", 0.9643, 0.4791, 0.9588], ["N", 0.8059, 0.3756, 0.7052], ["O", 0.4507, 0.7324, 0.8547], ["Ti", 0.2995, 0.2126, 0.7628], ["O", 0.1635, 0.3513, 0.6407], ["Ti", 0.8658, 0.8776, 0.8685], ["Ti", 0.6952, 0.5278, 0.8434], ["O", 0.2885, 0.2491, 0.8682], ["O", 0.2272, 0.7664, 0.8752], ["Ta", 0.3425, 0.532, 0.9399], ["O", 0.2382, 0.3404, 0.7536], ["Ti", 0.5025, 0.1464, 0.8325], ["O", 0.3663, 0.4117, 0.9094], ["O", 0.338, 0.6411, 0.6453], ["O", 0.5121, 0.9924, 0.644], ["O", 0.6821, 0.9939, 0.915], ["O", 0.7529, 0.0523, 0.7441], ["Ti", 0.1653, 0.3139, 0.8849], ["O", 0.2717, 0.8364, 0.6913], ["O", 0.177, 0.397, 0.9613], ["O", 0.7746, 0.9613, 0.8512], ["O", 0.4927, 0.3182, 0.7512], ["O", 0.6795, 0.2346, 0.7512], ["O", 0.9986, 0.2983, 0.8074], ["O", 0.8082, 0.1521, 0.6446], ["O", 0.8022, 0.7934, 0.7291], ["Ti", 0.1895, 0.9151, 0.8699], ["Ti", 0.8081, 0.6318, 0.7238], ["Ti", 0.5441, 0.8741, 0.938], ["O", 0.8829, 0.1811, 0.9581], ["O", 0.8834, 0.9057, 0.9079], ["O", 0.3512, 0.1374, 0.6482], ["Ti", 0.2725, 0.1872, 0.8241], ["O", 0.6811, 0.5, 0.806], ["Ta", 0.3126, 0.4722, 0.6623], ["O", 0.2464, 0.492, 0.8602], ["O", 0.8125, 0.2426, 0.857], ["O", 0.5147, 0.6915, 0.8077], ["O", 0.4685, 0.4775, 0.6453], ["O", 0.3574, 0.1683, 0.9623], ["Ti", 0.7014, 0.8827, 0.7253], ["Ti", 0.773, 0.3638, 0.8768], ["O", 0.0372, 0.2212, 0.9123], ["O", 0.5893, 0.3088, 0.8572], ["Ti", 0.8513, 0.3135, 0.6687], ["Ti", 0.4558, 0.3385, 0.8879], ["O", 0.4687, 0.5067, 0.9617], ["Ti", 0.3049, 0.6604, 0.8815], ["O", 0.1649, 0.1225, 0.7921], ["O", 0.5455, 0.0082, 0.8457], ["O", 0.1762, 0.9679, 0.9064], ["O", 0.6542, 0.2185, 0.803], ["O", 0.6535, 0.126, 0.6872], ["O", 0.2447, 0.101, 0.732], ["Ta", 0.8317, 0.5195, 0.9351], ["O", 0.9615, 0.4521, 0.6457], ["Ti", 0.5208, 0.1518, 0.663], ["O", 0.046, 0.1959, 0.8558], ["Ti", 0.6223, 0.3479, 0.7808], ["O", 0.4985, 0.0049, 0.9581], ["N", 0.4991, 0.9199, 0.7909], ["O", 0.8556, 0.7415, 0.6463], ["O", 0.7517, 0.4957, 0.7519], ["N", 0.239, 0.2905, 0.6919], ["O", 0.322, 0.7547, 0.7428], ["Ti", 0.2624, 0.1401, 0.6923], ["O", 0.699, 0.8674, 0.6428], ["O", 0.8799, 0.381, 0.9096], ["O", 0.3682, 0.6928, 0.9625], ["O", 0.5077, 0.4896, 0.855], ["O", 0.804, 0.9708, 0.6906], ["Ti", 0.0409, 0.8704, 0.9332], ["O", 0.2472, 0.5766, 0.7887], ["Ti", 0.1487, 0.3883, 0.785], ["Ti", 0.8508, 0.2688, 0.7291], ["O", 0.7938, 0.6166, 0.9631], ["O", 0.6563, 0.5118, 0.7031], ["O", 0.4608, 0.1955, 0.9071], ["O", 0.7555, 0.7047, 0.856], ["O", 0.6879, 0.4478, 0.9038], ["Ti", 0.6616, 0.0804, 0.7783], ["O", 0.9556, 0.6892, 0.917], ["O", 0.9764, 0.9747, 0.9585], ["O", 0.8499, 0.5127, 0.8548], ["O", 0.964, 0.6788, 0.7027], ["N", 0.4337, 0.2384, 0.8032], ["Ti", 0.0031, 0.3613, 0.9359], ["O", 0.6554, 0.322, 0.9587], ["O", 0.5586, 0.7462, 0.7492], ["O", 0.0217, 0.3597, 0.7494], ["O", 0.7584, 0.0462, 0.8055], ["O", 0.4345, 0.7052, 0.9125], ["O", 0.6635, 0.3013, 0.6456], ["Ta", 0.4241, 0.7367, 0.7746], ["Ti", 0.1523, 0.3636, 0.7168], ["Ti", 0.1007, 0.8011, 0.6783], ["O", 0.5441, 0.8425, 0.6977], ["Ti", 0.5922, 0.8931, 0.8305], ["O", 0.1368, 0.846, 0.9608], ["Ti", 0.4946, 0.17, 0.9439], ["Ti", 0.6644, 0.9852, 0.667], ["O", 0.178, 0.4907, 0.9111], ["Ti", 0.3498, 0.7397, 0.7053], ["Ti", 0.8923, 0.1681, 0.8359]]}, "definitions": "The barrier for holes is the channel's valence edge less the insulator's, and that for electrons is the insulator's conduction edge less the channel's. By our own rule, the glass's valence edge passes over one filled level for every 20 anions, which in oxides usually puts it 0.2 to 0.7 eV under the highest, and with nitrogen can put it further. Its conduction edge passes over up to as many empty levels that are spread over fewer than ten atoms.", "run_times": ["r²SCAN and HSE06 on the channel's crystal (4 atoms): 11 s on 16 vCPUs (Intel Xeon).", "melt, quench and vibrations of the glass with PET-MAD, 6 runs (106 atoms): 1,967 to 2,781 s each on 4 vCPUs (AMD EPYC).", "r²SCAN relaxation of the glass in the DFT code, 6 runs (106 atoms): 292 to 1,946 s each on 16 vCPUs (AMD EPYC, Intel Xeon).", "levels of the glass in the DFT code, once with HSE06 and twice with dielectric-dependent PBE0, 6 runs (106 atoms): 282 to 633 s each on 16 vCPUs (AMD EPYC, Intel Xeon).", "melt and quench of the insulator on the channel with PET-MAD, 10 runs (286 atoms): 1,204 to 2,540 s each on 16 vCPUs (AMD EPYC, Intel Xeon).", "r²SCAN relaxation of the stack in the DFT code, 10 runs (376 atoms): 294 to 1,005 s each on 16 vCPUs (AMD EPYC, Intel Xeon)."]}